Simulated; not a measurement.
{"material": "amorphous SiO₂/largely crystalline HfO₂ with an oxide layer of 75% Sm and 25% Ti", "family": "dipole layers between amorphous silica and largely crystalline hafnia", "design": {"dopant": "Ti", "codopant": "Sm", "share": 75}, "added_cations_1e14_per_cm2": {"Sm": 5.44, "Ti": 1.81}, "method": "Learned potentials made this structure. NEP89 quenched the two films, and PET-MAD relaxed them, and then, with every mass set to 25 u, melted the middle of the stack at 5000 K, held it at 3200 K for 4.5 ps, cooled it to 1400 K in 9 ps and then to 100 K, and relaxed it. r²SCAN in our DFT code at 500 eV (PAW, Γ point, dipole correction) then relaxed it for up to 12 steps, towards 0.12 eV/Å. Atoms tagged 0 stayed where the potentials put them, and those tagged 2 moved as one body. The undoped stacks' and crystalline oxides' values were calculated beforehand in our DFT code, with the same PAW files. A threshold shift is the vacuum step of a blank, which is the same stack with a layer of HfO₂, less this stack's. The learned potential is poor for open 4f shells, so it melted Y in place of Sm, and only the DFT relaxation tells the two apart. There Sm is trivalent, with its 4f electrons held in the core, so their levels are left out of the gap.", "check_against_measurements": "This method missed its check: for six elements, differences between mean shifts were 0.32 V off, where 0.25 was allowed and predicting no change gives 0.44. That supports a large change's direction, and not its size. The other quantities are unchecked. No measured shift was compared for Sm. Measured with Ti alone, in other stacks: about +0.25 V for 1 nm of its oxide (Maeng et al., Applied Physics Letters 96, 082905, 2010).", "limits": "There is no silicon channel, gate metal or fixed charge, and the layer was put at the interface by hand. The potentials have no explicit long-range electrostatics. PET-MAD's energies favour large dipoles more than r²SCAN's do, so it probably exaggerates differences between layers. The slab's free faces can set its gap. The melt's height is fixed by an assumed volume for each oxide, which the added thickness mostly repeats.", "note": "This is one small glass. Its step scatters from glass to glass by 0.6 to 1.2 V, depending on the layer, so only the mean of many is a prediction. A state's shares are as our DFT code divides it among the atoms, and another division would give other shares.", "caution": "Some of these results are doubtful; see the notes after them.", "zero_of_the_shifts": "The blank only adds HfO₂ to HfO₂, which should shift nothing, yet its vacuum step lies 0.26 ± 0.05 V from that of the stack with no layer, for an unknown cause. So the zero of these shifts is unsure by about that much, and those from the blank were mostly more negative than the measured ones.", "threshold_shift_of_all_cells_V": {"mean": -0.375, "standard_error": 0.073, "cells": 128, "mean_from_the_stack_with_no_layer": -0.11}, "r2SCAN": {"vacuum_step_hafnia_less_silica_eV": -3.176, "slab_gap_eV": 2.921, "highest_filled_state_shares": {"O": 0.96, "Si": 0.02, "Hf": 0.0, "Sm": 0.02, "Ti": 0.0}, "lowest_empty_state_shares": {"O": 0.39, "Si": 0.0, "Hf": 0.6, "Sm": 0.0, "Ti": 0.0}, "threshold_shift_V": 1.762, "largest_force_left_eV_per_angstrom": 0.116, "dopants": {"Sm": {"effective_coordination_number": 4.89, "oxygen_bond_angstrom": 2.307, "share_of_its_oxygens_on_Si": 0.46, "share_of_its_oxygens_on_Hf": 0.42}, "Ti": {"effective_coordination_number": 3.6, "oxygen_bond_angstrom": 1.819, "share_of_its_oxygens_on_Si": 0.0, "share_of_its_oxygens_on_Hf": 0.75}}, "Si_O_Si_bridges": 40, "oxygens_on_one_Si": 16, "O_O_bonds": 0}, "structure_from_the_learned_potentials": {"cell_angstrom": [10.5, 10.5, 29.0], "elements": "O O O O O Si Si O Si Si Si O Si Si O O O Si O Si Si O O Si Si Si O O O O O Si O O O O O O O O Si O O O Si O O O O O O O O Si O O O Si Si O Si Si Si O Si O Si O O O O O Hf O O O Hf O Hf O O O O O O O Hf O O O Hf Hf O O O O Hf O O O O O O Hf Hf O Hf O Hf O O Hf O O Hf Hf O O Hf O Hf O Hf O Hf O Hf O O Hf O Hf O O Hf O O O O O O O Hf Hf O O O O Sm Sm O O O O O Sm O Ti O O Sm O Ti Sm Sm", "tags": "101011000000111100101101001100010011001110100001010111001011010010110110211222221212112212212221212111111112222111222112211211122212121221211211111111111111111111111", "positions_angstrom": [[9.731, 7.735, 10.52], [6.463, 9.793, 5.134], [8.635, 5.966, 12.253], [7.145, 3.904, 5.515], [1.984, 7.474, 14.61], [9.383, 0.861, 8.937], [5.062, 9.721, 5.972], [4.737, 3.018, 6.058], [2.286, 0.317, 6.052], [1.471, 7.931, 7.321], [6.609, 5.971, 8.407], [3.157, 4.156, 7.788], [2.056, 5.205, 11.637], [9.713, 6.192, 11.096], [1.255, 8.138, 8.892], [6.741, 9.542, 19.026], [5.326, 6.929, 8.033], [5.747, 4.28, 6.25], [4.401, 2.078, 11.363], [3.699, 2.698, 7.248], [0.411, 8.777, 10.102], [5.027, 0.807, 13.745], [3.79, 0.089, 5.416], [3.964, 1.764, 12.932], [8.681, 3.822, 6.083], [6.807, 9.943, 8.401], [10.17, 10.183, 9.752], [4.243, 8.006, 10.327], [4.597, 8.189, 5.862], [6.177, 4.528, 7.801], [0.676, 4.201, 8.427], [3.724, 1.647, 9.913], [8.748, 3.639, 7.703], [8.982, 10.395, 5.195], [0.709, 6.126, 11.718], [6.566, 6.339, 9.992], [1.889, 9.407, 6.763], [8.011, 6.479, 7.686], [9.692, 2.3, 9.653], [7.745, 0.689, 8.919], [2.151, 4.014, 9.049], [4.516, 2.015, 8.467], [3.801, 9.268, 12.565], [9.978, 0.842, 7.411], [9.97, 1.032, 5.795], [5.452, 10.163, 7.511], [8.366, 7.775, 5.372], [2.356, 2.519, 9.693], [2.732, 6.909, 7.068], [1.655, 8.988, 11.207], [0.962, 0.732, 5.188], [2.392, 10.312, 15.762], [3.477, 0.039, 10.077], [3.356, 9.181, 11.016], [9.45, 2.54, 5.436], [2.49, 1.681, 6.925], [6.332, 8.016, 12.014], [7.912, 9.303, 5.713], [5.883, 7.78, 10.515], [6.529, 9.015, 9.652], [9.066, 6.73, 6.427], [1.088, 6.288, 15.2], [4.341, 6.862, 6.723], [4.889, 5.607, 5.818], [5.907, 8.842, 17.754], [9.337, 5.275, 5.745], [9.719, 3.795, 8.993], [1.737, 4.824, 14.883], [0.046, 7.358, 6.757], [2.498, 5.183, 10.068], [9.353, 5.013, 9.995], [7.828, 9.237, 7.347], [9.568, 9.493, 22.326], [1.701, 6.28, 19.669], [1.016, 6.422, 16.84], [0.181, 0.744, 22.046], [6.899, 7.743, 23.417], [5.748, 2.493, 23.856], [4.309, 2.491, 22.337], [2.94, 9.485, 23.799], [4.06, 4.349, 18.295], [0.496, 5.994, 23.862], [0.061, 0.41, 13.684], [5.749, 5.997, 23.856], [5.624, 2.607, 16.491], [0.016, 1.68, 16.216], [6.9, 4.244, 23.422], [2.939, 5.988, 23.81], [4.173, 0.953, 18.145], [0.181, 4.242, 22.05], [9.565, 2.494, 22.329], [5.434, 5.963, 18.369], [2.903, 0.742, 21.851], [5.428, 4.241, 22.04], [2.94, 2.484, 23.815], [1.591, 3.746, 12.104], [9.567, 5.994, 22.325], [4.177, 6.026, 20.147], [0.496, 2.491, 23.866], [9.358, 5.937, 20.19], [3.773, 2.539, 20.155], [9.03, 0.826, 18.096], [6.626, 4.286, 18.13], [8.505, 5.011, 13.942], [0.143, 5.788, 18.469], [9.129, 9.446, 20.23], [8.62, 7.462, 16.014], [5.43, 7.74, 22.031], [4.311, 5.99, 22.336], [2.906, 7.729, 21.85], [8.187, 2.497, 23.794], [8.146, 7.718, 19.606], [9.297, 2.489, 20.139], [5.179, 5.592, 16.285], [1.648, 7.739, 23.436], [1.646, 4.238, 23.442], [8.156, 4.243, 21.837], [9.435, 7.463, 18.111], [5.218, 2.666, 18.456], [8.156, 0.748, 21.837], [6.897, 0.744, 23.42], [4.583, 7.917, 18.273], [2.923, 0.594, 19.659], [8.187, 9.494, 23.787], [2.754, 4.434, 19.783], [1.207, 3.928, 18.688], [8.028, 0.632, 19.718], [2.904, 4.231, 21.858], [0.497, 9.491, 23.863], [4.313, 9.49, 22.328], [7.286, 7.833, 14.774], [1.648, 0.739, 23.438], [1.286, 1.22, 18.731], [0.184, 7.744, 22.042], [7.988, 4.205, 19.702], [5.748, 9.493, 23.85], [8.188, 5.997, 23.789], [4.09, 9.528, 20.305], [8.158, 7.741, 21.834], [6.868, 6.083, 19.823], [8.033, 5.371, 16.013], [5.426, 0.743, 22.035], [10.31, 2.412, 18.08], [3.071, 7.862, 19.739], [9.494, 3.405, 13.965], [9.664, 9.298, 15.872], [7.778, 0.273, 14.266], [2.486, 1.101, 13.03], [1.873, 9.521, 13.652], [3.883, 5.159, 14.259], [1.936, 9.25, 18.953], [3.763, 3.022, 13.993], [6.51, 4.384, 14.2], [6.748, 2.297, 19.698], [9.977, 6.433, 14.767], [4.335, 0.843, 15.825], [3.294, 5.834, 12.434], [9.346, 0.485, 14.939], [9.279, 4.235, 18.15], [5.618, 9.663, 16.432], [6.2, 9.334, 13.606], [6.934, 7.529, 17.621], [6.464, 4.348, 15.988], [0.827, 10.015, 17.171], [1.095, 2.738, 13.829]]}, "structure_after_r2SCAN": {"cell_angstrom": [10.5, 10.5, 29.0], "elements": "O O O O O Si Si O Si Si Si O Si Si O O O Si O Si Si O O Si Si Si O O O O O Si O O O O O O O O Si O O O Si O O O O O O O O Si O O O Si Si O Si Si Si O Si O Si O O O O O Hf O O O Hf O Hf O O O O O O O Hf O O O Hf Hf O O O O Hf O O O O O O Hf Hf O Hf O Hf O O Hf O O Hf Hf O O Hf O Hf O Hf O Hf O Hf O O Hf O Hf O O Hf O O O O O O O Hf Hf O O O O Sm Sm O O O O O Sm O Ti O O Sm O Ti Sm Sm", "tags": "101011000000111100101101001100010011001110100001010111001011010010110110211222221212112212212221212111111112222111222112211211122212121221211211111111111111111111111", "positions_angstrom": [[9.666, 7.782, 10.463], [6.463, 9.793, 5.134], [8.598, 6.061, 12.234], [7.145, 3.904, 5.515], [1.916, 7.565, 14.735], [9.365, 0.887, 8.921], [5.062, 9.721, 5.972], [4.737, 3.018, 6.058], [2.286, 0.317, 6.052], [1.471, 7.931, 7.321], [6.609, 5.971, 8.407], [3.157, 4.156, 7.788], [2.021, 5.331, 11.604], [9.661, 6.244, 11.05], [1.247, 8.141, 8.892], [6.579, 9.881, 19.168], [5.326, 6.929, 8.033], [5.747, 4.28, 6.25], [4.339, 2.203, 11.349], [3.699, 2.698, 7.248], [0.373, 8.802, 10.06], [4.902, 0.956, 13.682], [3.79, 0.089, 5.416], [3.824, 1.895, 12.884], [8.681, 3.822, 6.083], [6.807, 9.943, 8.401], [10.155, 10.217, 9.743], [4.198, 8.039, 10.317], [4.597, 8.189, 5.862], [6.177, 4.528, 7.801], [0.676, 4.201, 8.427], [3.705, 1.69, 9.902], [8.748, 3.639, 7.703], [8.982, 10.395, 5.195], [0.661, 6.223, 11.663], [6.542, 6.343, 9.993], [1.889, 9.407, 6.763], [8.011, 6.479, 7.686], [9.672, 2.319, 9.654], [7.731, 0.697, 8.925], [2.149, 4.041, 9.04], [4.516, 2.015, 8.467], [3.718, 9.308, 12.572], [9.978, 0.842, 7.411], [9.97, 1.032, 5.795], [5.452, 10.163, 7.511], [8.366, 7.775, 5.372], [2.333, 2.549, 9.693], [2.732, 6.909, 7.068], [1.611, 9.034, 11.174], [0.962, 0.732, 5.188], [2.252, 10.595, 15.745], [3.48, 0.087, 10.111], [3.311, 9.212, 11.006], [9.45, 2.54, 5.436], [2.49, 1.681, 6.925], [6.255, 7.989, 12.006], [7.912, 9.303, 5.713], [5.839, 7.78, 10.487], [6.516, 9.019, 9.661], [9.066, 6.73, 6.427], [0.919, 6.44, 15.284], [4.341, 6.862, 6.723], [4.889, 5.607, 5.818], [5.782, 9.172, 17.884], [9.337, 5.275, 5.745], [9.713, 3.807, 8.986], [1.542, 4.964, 14.993], [0.046, 7.358, 6.757], [2.494, 5.222, 10.054], [9.336, 5.032, 9.988], [7.828, 9.237, 7.347], [9.364, 9.858, 22.48], [1.566, 6.642, 19.757], [0.748, 6.604, 16.912], [-0.023, 1.108, 22.201], [6.696, 8.107, 23.571], [5.544, 2.858, 24.01], [4.105, 2.856, 22.491], [2.736, 9.849, 23.953], [3.884, 4.7, 18.428], [0.292, 6.358, 24.016], [-0.121, 0.627, 13.8], [5.545, 6.361, 24.01], [5.482, 2.985, 16.624], [-0.164, 1.951, 16.352], [6.696, 4.608, 23.576], [2.735, 6.352, 23.964], [3.96, 1.328, 18.254], [-0.022, 4.606, 22.204], [9.362, 2.858, 22.483], [5.28, 6.304, 18.509], [2.699, 1.106, 22.005], [5.225, 4.606, 22.195], [2.736, 2.848, 23.969], [1.598, 3.893, 12.154], [9.363, 6.358, 22.479], [4.02, 6.375, 20.306], [0.293, 2.855, 24.02], [9.197, 6.289, 20.347], [3.601, 2.893, 20.309], [8.767, 1.223, 18.224], [6.455, 4.628, 18.301], [8.347, 5.279, 13.993], [-0.024, 6.099, 18.627], [8.952, 9.808, 20.383], [8.497, 7.698, 16.119], [5.226, 8.104, 22.185], [4.107, 6.354, 22.49], [2.702, 8.094, 22.005], [7.983, 2.861, 23.948], [8.005, 8.069, 19.728], [9.105, 2.828, 20.308], [5.065, 5.95, 16.448], [1.444, 8.103, 23.59], [1.443, 4.603, 23.596], [7.952, 4.608, 21.991], [9.31, 7.798, 18.251], [5.032, 3.014, 18.58], [7.952, 1.112, 21.991], [6.693, 1.108, 23.574], [4.457, 8.27, 18.428], [2.75, 0.951, 19.782], [7.984, 9.858, 23.941], [2.593, 4.787, 19.924], [1.028, 4.242, 18.889], [7.825, 0.983, 19.869], [2.7, 4.595, 22.012], [0.294, 9.855, 24.018], [4.109, 9.854, 22.482], [7.171, 7.975, 14.856], [1.445, 1.104, 23.592], [1.074, 1.532, 18.888], [-0.02, 8.108, 22.196], [7.811, 4.54, 19.852], [5.545, 9.858, 24.004], [7.984, 6.362, 23.943], [3.924, 9.9, 20.466], [7.954, 8.105, 21.989], [6.716, 6.448, 19.963], [7.943, 5.615, 16.142], [5.223, 1.108, 22.189], [10.126, 2.723, 18.204], [2.946, 8.22, 19.889], [9.291, 3.666, 14.064], [9.452, 9.554, 15.964], [7.6, 0.517, 14.336], [2.359, 1.212, 12.929], [1.708, 9.629, 13.635], [3.75, 5.351, 14.314], [1.825, 9.587, 19.083], [3.62, 3.098, 14.037], [6.32, 4.724, 14.33], [6.543, 2.639, 19.849], [9.836, 6.681, 14.794], [4.232, 1.197, 15.804], [3.21, 6.038, 12.419], [9.142, 0.729, 15.038], [9.104, 4.558, 18.311], [5.512, 9.976, 16.559], [6.066, 9.45, 13.542], [6.813, 7.863, 17.753], [6.34, 4.703, 16.123], [0.704, 10.302, 17.234], [0.938, 2.864, 13.895]]}, "notes_on_the_results": {"known_limit": "Where our DFT code holds a lanthanide's 4f shell in the core, it uses pslibrary's PAW files with an added f projector. That projector was set by agreement with VASP, so a repeat in VASP isn't wholly independent. "}, "run_times": ["melt and quench of 2 cells with the learned potential PET-MAD, 64 runs (165 atoms): 2,816 to 5,030 s each on 4 vCPUs (AMD EPYC, Intel Xeon).", "r²SCAN relaxation in our DFT code, 128 runs (165 atoms): 167 to 1,316 s each on 16 vCPUs (AMD EPYC, Intel Xeon).", "HSE06 single point in our DFT code, 4 runs (165 atoms): 504 to 948 s each on 16 vCPUs (AMD EPYC, Intel Xeon)."]}